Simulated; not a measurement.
{"formula": "MgZr2C", "space_group": "P6_3/mmc", "property": "electric field gradients and quadrupole couplings", "method": {"name": "r²SCAN", "program": "dft", "known_error": "In our tests on 74 crystals, none a known magnet or with a U, 83 quadrupole couplings lay typically 10% from the measured ones, but small ones can be far off, and in four salts with nearly degenerate d orbitals Fe's Mössbauer splittings were mostly 1.6 to 3 times too large."}, "notes": ["The gradients are for atoms at rest. Vzz is the tensor's principal value of largest size. A coupling is the size of eQVzz/h, for the isotope's tabulated quadrupole moment Q (Stone, IAEA, INDC(NDS)-0833, 2021).", "The gradients are those of the magnetic state, whose order, uneven filling of the orbitals or slight distortion can give a site a gradient or an asymmetry that the structure's symmetry forbids. Where it makes a site's atoms differ, the largest is given. An NQR line leaves out the hyperfine field of that order, which would split it."], "caution": "Some of these results are doubtful; see the notes after them.", "structure": {"cell": {"a": 3.331, "c": 15.937}, "sites": [["Mg", "2c", "1/3", "2/3", 0.25], ["Zr", "4f", "1/3", "2/3", 0.5782], ["C", "2a", 0, 0, 0]], "relaxed_in": "r²SCAN", "starting_structure": "a calculated one, made by putting other elements into a structure from the Materials Project or the Crystallography Open Database and relaxing it with the learned potential PET-OMat"}, "values": {"sites": {"Mg": {"Vzz_1e21_V_per_m2": -2.22, "asymmetry": 0.0, "Vzz_axis": "along c", "isotope": "25Mg", "quadrupole_coupling_size_MHz": 10.7, "highest_NQR_line_MHz": 3.21}, "Zr": {"Vzz_1e21_V_per_m2": 5.38, "asymmetry": 0.0, "isotope": "91Zr", "quadrupole_coupling_size_MHz": 22.9, "highest_NQR_line_MHz": 6.87}, "C": {"Vzz_1e21_V_per_m2": 0.18, "asymmetry": 0.0}}}, "ground_state": {"method": "r²SCAN", "program": "dft", "energy_above_hull_meV_per_atom": 29, "magnetic_order": "ferromagnetic", "kind_of_order_is_decided_in_this_method": false}, "notes_on_the_results": {"notes": ["At Zr and C, a coarser mesh of k-points may change the gradient by up to a quarter, or by 0.04 × 10²¹ V/m² where it is small.", "The remaining notes are on the crystal's structure and ground state.", "The crystal lies 29 meV per atom above another structure of this formula, one from Alexandria in space group R-3m.", "The magnetic order is undecided, since a rougher run with opposed spins, which are slight within the atomic spheres, ended near or below parallel spins and wasn't followed up. DFT often gives a metal weak moments that the real one lacks, so this one's may not be real."]}, "run_times": {"this_property": ["r²SCAN single point with electric field gradients, 2 runs (8 atoms, spin-polarised): 22 s (1,444 k-points) and 34 s (3,750 k-points) on 16 vCPUs (AMD EPYC)."]}}